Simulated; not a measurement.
{"formula": "NdB3O6", "space_group": "C2/c", "property": "point defect", "of": {"defect": "N on O's site", "site": ["O", "8f", 0.1056, 0.1118, 0.712]}, "method": {"name": "r²SCAN supercell at one k-point, searched from several starting structures in PBEsol, relaxed in VASP, given its energies by single points in our DFT code, corrected for its size, and set against HSE06's band edges", "program": "VASP 6.6.1 for the supercells' structures, with our DFT code for their energies, our DFT code for the band edges and the permittivity, and pydefect 0.10.1 for the correction", "known_error": "Twenty-four acceptors' levels were 0.26 eV from measured ones on average, and mostly too deep; formation energies were 0.5 eV off for Schottky and Frenkel pairs, nearly all in halides, and a like calculation of neutral oxygen vacancies was 0.8 eV off. All those tests but the oxygen vacancies' had VASP's energies for the supercells, and not our DFT code's. The cells weren't relaxed again in our DFT code, which would usually change the energies only slightly. A capture's relaxation and emission peak are more sensitive to that."}, "notes": ["Aligned by the mean electrostatic potential, HSE06's valence-band top lies 0.86 eV below r²SCAN's, and its conduction-band bottom 0.28 eV above r²SCAN's, whose gap is 6.24 eV with the supercell's settings. The 4f electrons of Nd are held in the core, so any band edge, level or trapping that they would bring is left out. Unless it is said below, a deep level stays put while those edges move, so its depth changes by that edge's shift.", "The remaining notes are on the crystal's structure and ground state.", "A real form can lie above another if it is made at high pressure or temperature. DFT can also misrank two forms, as r²SCAN puts rutile above anatase, and hcp Co above bcc.", "Nd is calculated as trivalent, with its 4f electrons held in the core, so their moment and levels are left out. Its PAW file is pslibrary's, regenerated with an added f projector that was set by agreement with VASP.", "The gap in r²SCAN is usually too narrow, but the 4f levels that are left out, above all Pr's and Tb's, can really lie inside a wide gap, and make the real one narrower still."], "caution": "Some of these results are doubtful; see the notes after them.", "structure": {"cell": {"a": 9.8, "b": 8.102, "c": 6.37, "beta": 126.56}, "sites": [["Nd", "4e", 0, 0.1984, 0.25], ["B", "4e", 0, 0.7791, 0.25], ["B", "8f", 0.2254, 0.433, 0.0839], ["O", "8f", 0.1022, 0.3123, 0.9926], ["O", "8f", 0.1056, 0.1118, 0.712], ["O", "8f", 0.2006, 0.4121, 0.5009]], "relaxed_in": "r²SCAN", "starting_structure": "a measured one from the Crystallography Open Database"}, "values": {"host_band_gap_eV": 7.38, "stable_charges": null, "transition_levels": [{"charges": "+2/+1", "above_valence_band_eV": null, "below_conduction_band_eV": null}, {"charges": "+1/0", "above_valence_band_eV": null, "below_conduction_band_eV": null}, {"charges": "0/-1", "above_valence_band_eV": 2.65, "below_conduction_band_eV": 4.73}], "formation_energy_with_fermi_level_at_valence_band_top_eV": {"+3": null, "+2": null, "+1": null, "0": 2.69, "-1": 5.34}, "formation_energy_with_fermi_level_in_mid_gap_eV": 1.65, "growth_for_these_energies": {"favours_the_defect": "most", "chemical_potentials_from_elements_at_0_K_eV": {"N": -1.03, "O": -3.19}, "in_equilibrium_with": ["N₂ gas at 1000 K and 1 bar", "solid Nd₂B₄O₉ (structure by analogy)", "solid BN from the Materials Project"]}, "unpaired_electrons": {"+2": null, "+1": 0, "0": 1, "-1": 0}, "capture_of_a_carrier": {"charge_before": 0, "captures": "electron", "zero_phonon_line_eV": 4.73, "relaxation_energy_eV": null, "mean_phonon_energy_meV": null, "huang_rhys_factor": null, "classical_barrier_to_nonradiative_capture_eV": null, "emission_peak_if_radiative_eV": null, "emission_width_at_300_K_eV": null}}, "ground_state": {"method": "r²SCAN", "program": "our DFT code", "energy_above_hull_meV_per_atom": 11, "magnetic_order_without_4f_moments": "none"}, "notes_on_the_results": {"notes": ["Charges from +3 to −1 were calculated, in a supercell of 80 atoms whose images lie 9.8 Å apart. There, at one mean-value k-point, away from Γ, VASP relaxed 17 defect structures with PBEsol, and then, with r²SCAN, the best at each charge that the defect held. A relaxation stops, often at its first step in the second functional, once it is predicted to gain under 4 meV more in the first or 8 meV in the second, and that gain is counted. One that runs out of steps may have up to 50 meV left. The size correction (after Kumagai and Oba) uses a static permittivity of 7.7 to 8.6 by axis. Of three sites it is on the one that is lowest at a charge of −1, by 0.11 and 0.81 eV in PBEsol. Its other charges were started only there, and on another site its levels may differ.", "The formation energies and levels are from single points in our DFT code with r²SCAN, at the same k-point, on the structures that VASP relaxed: the perfect cell's and the defect's at charges of +3, +2, +1, 0 and −1. The elements' energies are our DFT code's too, as the chemical potentials are. The structures, the spins, the orbitals that decide which states count and the relaxation that follows a capture are VASP's. So are r²SCAN's own gap and band edges above, and the energy by which the perfect crystal traps a carrier, which therefore compares only roughly with the energies here. Our DFT code holds the 4f electrons of Nd in the core too, with an f projector that was set by agreement with VASP.", "At a charge of −1, it has 2 B at 1.42 to 1.47 Å, where O had 2 B at 1.41 to 1.49 Å. At a charge of 0, with one unpaired electron and 70% of the atoms' spin on one N, it has 2 B at 1.44 to 1.52 Å, where O had 2 B at 1.41 to 1.49 Å. At a charge of +2, with one unpaired electron and 81% of the atoms' spin on one N and one O, it has 1 O at 1.40 Å and 2 B at 1.50 to 1.61 Å, where O had 2 B at 1.41 to 1.49 Å, and one O atom has moved 0.9 Å towards the defect's site.", "At a charge of +3 it or the atoms near it can rearrange, but the best such structure that was found didn't come out stable: it has 1 O at 1.25 Å and 1 B at 1.48 Å, where O had 2 B at 1.41 to 1.49 Å (of which 1 B is now 2.58 Å away), and lies 0.8 Å off the site, and 2 O atoms have moved 0.8 Å off their sites.", "At a charge of 0 the defect can capture an electron from the conduction-band bottom, which frees 4.73 eV. The energy that the atoms then give to phonons is too sensitive to the small forces that were left on the initial structure, so it isn't given, and nor is what follows from it. Any error in HSE06's gap passes into these energies. The electron is taken from its band's edge, though by this method it first traps itself in this crystal, by 1.26 eV, which would lower the zero-phonon line by as much.", "The closed shell at a charge of +1 came out unstable beside a stable open one, from whose structure it wasn't started. So a lower form or spin of it may have been missed, and its energy and levels aren't settled.", "These numbers aren't settled, and are only for information. With the Fermi level at the valence-band top, the formation energy came out at 1.79 eV at a charge of +1.", "N₂ and O₂ are taken as no richer than at 1000 K and 1 bar, and all else is at 0 K. With the Fermi level less than 2.04 eV below the conduction-band bottom its energy is below zero, so it would form until it had pushed the Fermi level back.", "The size correction reaches 2.0 eV, so the energy at a charge of +3 is less sure. Its structure at a charge of +1 isn't described here, and may differ by bonds that are broken or made. Only the nearest neighbours are listed, so longer bonds may be left out. HSE06 often makes so wide a gap too narrow, by a few tenths of an eV or, in the widest, by over 2 eV, so levels may lie further from one edge or both than is given, and one just inside the true gap may be missed. The edges' error also passes into the formation energies of charged states, and of those with a shallow or localised carrier.", "With two or more holes, this defect may have a lower structure than the search found, since the atoms around it can then bond or move in more ways than were tried. So the values that this is likeliest to change aren't given, and the others are for the structures that were found.", "The remaining notes are on the crystal's structure and ground state.", "The crystal lies 11 meV per atom above another structure of this formula, one from the Materials Project in space group Pnma."]}, "run_times": {"this_property": ["Our DFT code, r²SCAN single point (20 atoms, 48 k-points): 6 s on 4 vCPUs (AMD EPYC).", "Our DFT code, HSE06 single point with band energies (20 atoms, 3×3×3 k-mesh, bands at 5 k-points): 58 s on 16 vCPUs (AMD EPYC).", "Our DFT code, r²SCAN single point with band energies (20 atoms, 100 k-points, bands at 4 k-points): 16 s on 4 vCPUs (AMD EPYC).", "Our DFT code, r²SCAN DFPT Γ-point phonons, permittivity and Born charges with their ground state (20 atoms, 48 k-points): 4.6 min on 16 vCPUs (AMD EPYC).", "pydefect, finite-size charge corrections, 21 runs: 1 to 3 s each on 4 vCPUs, summing to 45 s.", "Our DFT code, r²SCAN single point, 6 runs (80 atoms, 1 k-point): from 11 s (charged cell) to 18 s (spin-polarised) on 16 vCPUs (Intel Xeon), summing to 84 s.", "Its runs, timed or not, include those on the perfect crystal, and any on an element, but not those behind its hull of competing phases."]}}